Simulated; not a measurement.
{"material": "amorphous Zn₆₅Sn₂₂Al₁₃ oxide", "family": "amorphous oxide semiconductors", "design": {"base": "Zn", "second": "Al", "second_percent": 13, "third": "Sn", "third_percent": 22, "fourth": null, "fourth_percent": 0}, "nominal_atomic_percent": {"Al": 5.69, "O": 56.24, "Sn": 9.63, "Zn": 28.45}, "method": "One cell of this glass, which learned potentials quenched from the melt and DFT then relaxed. One cell's values scatter about the glass's. Springs kept the hot anions from pairing. So fast a quench leaves more disorder than a real glass has, and the composition may really crystallise or unmix. VASP then calculated the cells in r²SCAN+rVV10 at one k-point, without spin. A cell counts as relaxed if no force is over 0.15 eV/Å. A learned potential proposes how the ions follow a strain or a field, and directions in which it slides are pinned. That can leave one cell's modulus a fifth too high. The moduli are Voigt's averages, an upper bound. Neighbours are counted within 1.32 times the cation's usual distance to its three nearest anions, and their means are over the cations. The mean bond length averages each kind of bond's median. The formation energy is from the elements' crystals and molecules, whose runs had their own cutoff and k-meshes, with no correction. The electrons' responses are plain r²SCAN's. ε∞ is from our DFT code, by perturbation theory on a 3×3×3 mesh, with the cells as VASP had relaxed them. The ions' part of κ is VASP's, with Born charges from a finite field at one k-point. The spectrum is VASP's, of independent electrons on a 3×3×3 mesh, with the empty bands raised by HSE06's shift. Tauc's line is fitted where α is 30,000 to 200,000 per cm, and no gap is given where it ends well below the cells' lowest transitions. The index is at 633 nm, from our DFT code's ε∞, with that spectrum's dispersion.", "check_against_measurements": {"summary": "Against measurements on dense films and bulk glasses of oxides and oxynitrides, this method's mean error, and its root-mean-square error in a change, were: density 1% low and 5% (45 cases); Young's modulus 18% low and 21% (29 cases); index 1% high and 3% (34 cases); dielectric constant κ 3% low and 37% (76 cases); Tauc gap 13% low and 23% (31 cases, and 1 with no value). Over amorphous materials of all sorts, they were 1% high and 2% for 50 bond lengths, and 1% high and 13% for 53 coordination numbers. No formation energy or thermal conductivity was compared. Those cases had ε∞ from VASP's finite field at one k-point, so the index and κ with our DFT code's ε∞ haven't been compared with measurements.", "properties": {"density": {"bar": "met", "least_change_taken_as_resolved": "12%"}, "Young's modulus": {"bar": "missed, with an error in a change of 21% (23% among films), against a bar of 11% and 64% for predicting no change", "least_change_taken_as_resolved": "26%"}, "refractive index": {"bar": "missed, with an error in a change of 4.1% among films, against a bar of 3.5% and 19% for predicting no change", "least_change_taken_as_resolved": "7%"}, "dielectric constant κ": {"bar": "missed, with an error in a change of 37% (45% among films), against a bar of 15% and 90% for predicting no change", "least_change_taken_as_resolved": "57%"}, "mean bond length": {"bar": "missed, with an error in a change of 2.7% among films, against a bar of 2% and 22% for predicting no change", "least_change_taken_as_resolved": "4%"}, "mean coordination number": {"bar": "missed, with an error in a change of 13% (15% among films), against a bar of 10% and 69% for predicting no change", "least_change_taken_as_resolved": "17%"}}}, "atoms_in_the_cell": {"Al": 6, "O": 58, "Sn": 10, "Zn": 29}, "density_g_per_cm3": 5.614, "youngs_modulus_gpa": 106.987, "mean_coordination": 4.644, "mean_bond_length_angstrom": 1.996, "formation_energy_ev_per_atom": -1.85, "static_dielectric_constant": 13.628, "refractive_index": 2.048, "bulk_modulus_gpa": 101.151, "shear_modulus_gpa": 40.411, "electronic_dielectric_constant": 4.006, "hse06_gap_between_levels_at_gamma_ev": 2.66, "failures": [], "structure_from_the_learned_potential": {"cubic_cell_side_angstrom": 10.74, "positions_angstrom": {"Al": [[2.096, 3.087, 2.478], [9.405, 9.288, 4.503], [1.658, 5.965, 1.225], [7.594, 4.318, 4.468], [4.524, 8.226, 8.867], [3.096, 0.632, 1.653]], "O": [[1.382, 0.238, 2.947], [7.679, 9.141, 4.073], [4.423, 0.855, 0.335], [9.93, 1.785, 7.822], [3.91, 9.992, 2.885], [6.011, 4.371, 3.617], [1.947, 1.256, 8.712], [3.949, 7.011, 7.759], [4.378, 3.784, 9.616], [10.734, 5.508, 1.545], [7.986, 3.025, 5.576], [8.468, 7.59, 9.998], [5.209, 5.885, 1.369], [3.568, 9.628, 8.541], [8.293, 4.82, 0.187], [9.714, 8.304, 5.962], [7.181, 2.886, 8.778], [1.255, 3.773, 9.491], [8.48, 4.078, 2.899], [2.321, 9.895, 0.766], [6.435, 0.697, 3.119], [8.061, 5.944, 4.861], [6.068, 4.477, 6.796], [1.948, 1.935, 0.968], [4.559, 8.128, 10.689], [10.664, 8.178, 0.519], [2.293, 3.613, 4.248], [6.136, 2.954, 1.195], [7.102, 0.752, 10.451], [1.119, 6.21, 7.206], [3.298, 4.136, 6.976], [7.184, 0.612, 6.567], [10.488, 8.648, 3.239], [9.183, 5.157, 7.713], [3.536, 1.952, 2.833], [9.947, 0.182, 4.963], [2.407, 6.317, 10.43], [7.61, 6.753, 1.828], [2.421, 0.709, 5.94], [5.329, 7.702, 3.835], [0.243, 2.995, 2.722], [2.365, 7.166, 2.372], [2.123, 8.448, 5.278], [0.103, 10.632, 10.385], [0.857, 8.607, 8.548], [0.346, 5.86, 4.7], [0.577, 3.517, 6.479], [3.549, 5.945, 4.934], [6.152, 8.887, 8.996], [8.791, 10.159, 8.399], [6.15, 6.038, 9.463], [5.106, 2.379, 5.197], [4.847, 9.604, 5.804], [9.435, 0.207, 2.121], [4.961, 1.542, 8.121], [2.648, 4.58, 1.718], [6.6, 9.243, 1.193], [9.615, 2.298, 10.699]], "Sn": [[6.353, 2.444, 6.828], [6.897, 4.755, 1.672], [0.717, 1.946, 10.16], [1.87, 4.906, 5.734], [5.665, 9.708, 3.969], [5.6, 2.234, 10.073], [0.38, 9.786, 1.624], [6.566, 7.451, 0.103], [9.872, 8.957, 9.525], [7.571, 0.198, 1.58]], "Zn": [[10.486, 1.349, 3.542], [9.13, 0.437, 6.645], [4.852, 5.231, 8.105], [6.88, 9.99, 7.755], [4.749, 4.438, 5.36], [2.017, 10.076, 9.521], [8.586, 1.469, 9.264], [2.919, 3.035, 8.509], [1.14, 7.449, 3.873], [3.88, 5.041, 0.207], [3.481, 8.502, 1.528], [9.684, 3.732, 1.162], [1.018, 1.643, 6.958], [0.241, 4.758, 8.297], [2.361, 10.148, 4.408], [3.968, 7.742, 5.747], [3.23, 2.081, 4.89], [4.149, 6.221, 3.055], [7.719, 4.924, 9.022], [9.355, 6.661, 0.836], [0.781, 8.239, 6.637], [2.096, 6.893, 8.702], [5.349, 10.067, 10.499], [3.933, 0.13, 7.118], [7.255, 7.244, 3.723], [5.42, 2.419, 3.09], [9.394, 3.385, 6.784], [10.34, 4.727, 3.406], [9.374, 6.408, 6.169]]}}, "structure_relaxed_by_dft": {"cubic_cell_side_angstrom": 10.727, "positions_angstrom": {"Al": [[2.095, 3.089, 2.474], [9.4, 9.278, 4.498], [1.654, 5.971, 1.219], [7.58, 4.313, 4.464], [4.53, 8.196, 8.849], [3.093, 0.637, 1.65]], "O": [[1.392, 0.243, 2.937], [7.674, 9.134, 4.074], [4.414, 0.856, 0.332], [9.919, 1.786, 7.811], [3.916, 9.987, 2.878], [5.996, 4.376, 3.614], [1.943, 1.246, 8.702], [3.939, 6.996, 7.736], [4.372, 3.779, 9.606], [10.72, 5.498, 1.545], [7.966, 3.017, 5.565], [8.452, 7.592, 10.005], [5.208, 5.884, 1.361], [3.573, 9.6, 8.531], [8.27, 4.821, 0.181], [9.705, 8.303, 5.959], [7.165, 2.878, 8.765], [1.252, 3.765, 9.5], [8.465, 4.064, 2.899], [2.318, 9.891, 0.766], [6.431, 0.699, 3.11], [8.059, 5.93, 4.871], [6.056, 4.469, 6.785], [1.945, 1.939, 0.967], [4.556, 8.111, 10.669], [10.665, 8.159, 0.519], [2.286, 3.604, 4.25], [6.13, 2.951, 1.193], [7.081, 0.746, 10.436], [1.103, 6.208, 7.191], [3.29, 4.134, 6.975], [7.172, 0.614, 6.558], [10.481, 8.638, 3.236], [9.174, 5.151, 7.714], [3.53, 1.954, 2.83], [9.951, 0.183, 4.959], [2.4, 6.308, 10.408], [7.607, 6.743, 1.84], [2.408, 0.69, 5.933], [5.321, 7.692, 3.841], [0.246, 2.996, 2.717], [2.363, 7.171, 2.362], [2.131, 8.437, 5.271], [0.083, 10.619, 10.384], [0.854, 8.609, 8.537], [0.333, 5.852, 4.696], [0.577, 3.514, 6.478], [3.531, 5.938, 4.922], [6.15, 8.866, 8.977], [8.777, 10.145, 8.384], [6.135, 6.042, 9.439], [5.095, 2.369, 5.188], [4.862, 9.599, 5.81], [9.425, 0.199, 2.121], [4.933, 1.553, 8.112], [2.65, 4.593, 1.728], [6.589, 9.23, 1.203], [9.588, 2.287, 10.687]], "Sn": [[6.336, 2.436, 6.82], [6.891, 4.748, 1.675], [0.707, 1.935, 10.148], [1.863, 4.902, 5.73], [5.665, 9.698, 3.966], [5.59, 2.232, 10.062], [0.386, 9.775, 1.624], [6.552, 7.435, 0.117], [9.858, 8.949, 9.519], [7.565, 0.196, 1.572]], "Zn": [[10.479, 1.353, 3.537], [9.12, 0.433, 6.635], [4.831, 5.222, 8.091], [6.885, 9.945, 7.718], [4.731, 4.432, 5.347], [2.03, 10.066, 9.512], [8.563, 1.457, 9.245], [2.924, 3.014, 8.499], [1.143, 7.434, 3.872], [3.876, 5.036, 0.202], [3.492, 8.503, 1.522], [9.682, 3.739, 1.136], [1.014, 1.634, 6.938], [0.241, 4.75, 8.305], [2.365, 10.128, 4.395], [3.975, 7.729, 5.74], [3.221, 2.06, 4.881], [4.138, 6.207, 3.046], [7.695, 4.915, 8.996], [9.346, 6.664, 0.844], [0.791, 8.26, 6.627], [2.078, 6.897, 8.687], [5.341, 10.056, 10.466], [3.932, 0.125, 7.116], [7.25, 7.23, 3.738], [5.413, 2.416, 3.085], [9.38, 3.384, 6.761], [10.317, 4.716, 3.407], [9.399, 6.395, 6.162]]}}, "run_times": ["r²SCAN response to a field in our DFT code, 4 runs (98 to 103 atoms): 26 to 33 s each on one H100."]}